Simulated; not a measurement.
{"formula": "Mn2(PO4)F", "space_group": "C2/c", "property": "lattice thermal conductivity", "of": {"temperature_K": 600}, "method": {"name": "the phonons' Boltzmann equation with three-phonon, four-phonon and isotope scattering but none by spins, and wave-like tunnelling between branches, on forces from r²SCAN+U", "program": "The DFT code, phono3py 4.13 and FourPhonon 1.3, with our own scripts for the force constants", "known_error": "In our tests near 300 K, some in PBEsol, crystals that were too anharmonic for this method or had imaginary modes came out at 0.3 to 4 times the measured value."}, "notes": ["The forces are those of the ferrimagnetic state that was calculated, at 0 K. Heat that the spins carry is left out, and so is their scattering of phonons. That scattering would lower the lattice's part, above all where the spins are disordered. In our test at 300 K, MnF₂, MnO and MnTe, and NiO and Fe₂O₃ with a U, came out at 0.7 to 1.4 times their measured conductivities, but Cr₂O₃ at 3.4 times.", "An element's sites are numbered in the order in which the structure lists them.", "Wavevectors q are in the reciprocal axes of the conventional cell.", "The remaining notes are on the crystal's structure and ground state.", "In our tests on oxides of divalent Mn or Ni, the gap in r²SCAN with a U was mostly too narrow, by up to 1.8 eV.", "r²SCAN+U can choose the wrong magnetic order, or give one to a crystal that really has none."], "caution": "Some of these results are doubtful; see the notes after them.", "values": {"conductivity_W_per_m_K": null}, "structure": {"cell": {"a": 13.455, "b": 6.519, "c": 10.133, "beta": 120.19}, "sites": [["Mn", "8f", 0.0554, 0.2345, 0.4951], ["Mn", "8f", 0.1555, 0.3964, 0.8507], ["P", "8f", 0.1757, 0.0935, 0.3064], ["O", "8f", 0.0839, 0.0356, 0.1422], ["O", "8f", 0.1325, 0.2814, 0.3559], ["O", "8f", 0.1936, 0.0829, 0.9174], ["O", "8f", 0.2105, 0.3554, 0.6879], ["F", "8f", 0.0137, 0.4059, 0.8916]], "relaxed_in": "r²SCAN+U (U = 1.7 eV on Mn)", "starting_structure": "a measured one from the Crystallography Open Database"}, "ground_state": {"method": "r²SCAN+U", "program": "dft", "energy_above_hull_meV_per_atom": 0, "magnetic_order": "ferrimagnetic"}, "notes_on_the_results": {"notes": ["The conductivity isn't settled, since at 600 K the calculated widths of its phonons are on average 18.7% of their frequencies, counting none as over 100%, and we trust this perturbation theory only up to 8%. Without four-phonon scattering, whose calculated rates are unsure once they are so high, the mean width would be 9.8%. The fitted force constants give no imaginary phonon.", "The solution itself came to 1.05 W/(m K), as a mean over directions. That and the figures below may be far off, and count as no values. In our tests, crystals that were too anharmonic mostly came out at 0.4 to 0.9 times their measured conductivities, but CuI at 4 times. The force constants were fitted to the forces in 70 randomly displaced supercells, with Born charges found by perturbation theory with PBEsol+U, on the crystal as relaxed in that, with a U of 3.9 eV on Mn.", "By direction, the solution came to 1.10 W/(m K) along a, 0.96 along b and 1.14 along c, and its principal values are 0.96, 1.02 and 1.15. The lowest lies along b.", "The heat capacity is 3.09 MJ/(m³ K). In displacements as large as classical thermal motion's, the cubic forces are 20% of the harmonic ones. The strongest bonds set that figure, which says little of a loosely held atom. Over all the modes, most of which carry little heat, the phonons' widths are on average 18.7% of their frequencies, and would be 9.8% without four-phonon scattering. Four-phonon collisions make 40% of the scattering of those that carry the heat.", "Half of the heat is carried by phonons below 77 cm⁻¹, and nine tenths below 557, in a spectrum that reaches 1126 and whose widest gap runs from 619 to 955. Half is carried by free paths of over 0.52 nm, in modes that hold 1.4% of the heat capacity. Half is carried by phonons that are faster than 2.3 km/s, and half by those that live longer than 0.32 ps. These medians follow whichever modes still carry the heat, so more scattering can raise them.", "By frequency, in steps of 200 cm⁻¹ from zero, the shares of the heat are 71, 16, 5, 0, 0 and 7%. By branch, counted from the lowest at each wavevector, the first 6 carry 21, 14, 5, 11, 1 and 1%, and the other 90 together 46%.", "These are the 8 modes with the largest shares of the heat on this mesh of 210 wavevectors, each with its number of equivalent wavevectors, its frequency, speed and lifetime, and their joint share: branch 1 at q = (1/3, 0, 0), ×2, 31 cm⁻¹, 3.2 km/s, 7.7 ps, 6.5%; branch 4 at q = (1/3, 0, −1/5), ×2, 58 cm⁻¹, 6.2 km/s, 1.2 ps, 3.9%; branch 4 at q = (0, 1/7, 0), ×2, 48 cm⁻¹, 5.8 km/s, 1.2 ps, 3.0%; branch 1 at q = (1/3, 0, −1/5), ×2, 25 cm⁻¹, 2.6 km/s, 4.5 ps, 2.7%; branch 2 at q = (0, 1/7, 1/5), ×4, 40 cm⁻¹, 3.6 km/s, 1.6 ps, 2.7%; branch 1 at q = (0, 0, 1/5), ×2, 25 cm⁻¹, 3.5 km/s, 2.9 ps, 2.6%; branch 2 at q = (0, 0, 1/5), ×2, 25 cm⁻¹, 3.3 km/s, 3.2 ps, 2.6%; branch 3 at q = (0, 0, 1/5), ×2, 50 cm⁻¹, 6.2 km/s, 0.88 ps, 2.6%. The modes nearest Γ also stand for the longer waves that the mesh misses, so their shares, and those of the lowest frequencies, depend on the mesh. The four-phonon rates are sampled at random, so the lifetime and share of a mode that is scattered mostly that way can be far off.", "It would be 24% higher without four-phonon scattering, the same with one isotope of each element, and the same by relaxation times. Tunnelling between modes gives 77% of it, or 0.81 W/(m K), which is left out of the shares of the heat above. Our own correction for the longest sound waves, which phono3py's mesh samples poorly, gives 3% of the conductivity. In grains of 100 nm, whose walls scatter every phonon, it is 1.03 W/(m K), or 98% as much. That includes 0.81 W/(m K) of tunnelling, which was calculated again with the walls' scattering added to the modes' widths. Of the heat in those grains, tunnelling aside, half is carried below 85 cm⁻¹ and nine tenths below 566, and the lowest three branches carry 38%. With tunnelling, the conductivity within such a grain is 1.08 W/(m K) along a, 0.96 along b and 1.13 along c. Tunnelling isn't calculated again for the mean values without four-phonon scattering and with one isotope of each element, but is held at 0.81 W/(m K).", "By the fitted force constants, the lowest optical mode at Γ is 34 cm⁻¹, with 69% of its kinetic energy on F and 24% on Mn (18% on Mn1); and the lowest mode of the waves that double the cell, at q = (1/2, 1/2, 0), is 42 cm⁻¹, with 70% of its kinetic energy on F and 24% on Mn (12% on Mn2 and 12% on Mn1). Under 40 cm⁻¹ the fit can be off by tens of cm⁻¹, and can hide a weak instability. A mode can be low because its atoms are heavy, so these shares needn't show which atom is held most loosely.", "At 600 K its phonons are strongly damped. Heat then also shifts their frequencies, which is left out, and can change the value by a third or more.", "A separate calculation of its harmonic spectrum, by frozen waves, found no imaginary mode at its own wavevectors.", "The remaining notes are on the crystal's structure and ground state.", "Its opposed Mn moments are equal, as in an antiferromagnet, and it counts as ferrimagnetic only because no symmetry relates their sites."]}, "run_times": {"this_property": ["Drawing of randomly displaced supercells: 4 s on 4 vCPUs (AMD EPYC).", "r²SCAN+U single point, 74 runs (spin-polarised): from 15 s (96 atoms, 2 k-points) to 4.1 min (160 atoms, 6 k-points) on 16 vCPUs, summing to 50 min.", "PBEsol+U single point (32 atoms, 30 k-points, spin-polarised): 23 s on 4 vCPUs (AMD EPYC).", "PBEsol+U single point (32 atoms, 108 k-points, spin-polarised): 24 s on 16 vCPUs (AMD EPYC).", "PBEsol+U relaxation (32 atoms, 30 k-points, spin-polarised, 5 steps): 20 s on 16 vCPUs (AMD EPYC).", "PBEsol+U single point with band energies, 2 runs (32 atoms, 108 k-points, spin-polarised): 32 s (bands at 22 k-points) and 37 s (bands at 64 k-points) on 16 vCPUs (AMD EPYC).", "PBEsol+U DFPT permittivity and Born charges with their ground state (32 atoms, 30 k-points, further k-points of its own for the field's response, spin-polarised): 2.0 min on 16 vCPUs (AMD EPYC).", "phono3py and FourPhonon, phonon Boltzmann transport with three-phonon scattering and randomly sampled four-phonon processes, after a fit of force constants to given forces (32 atoms, 210 three-phonon q-points): 11 min on 16 vCPUs (AMD EPYC).", "Together these used 17 vCPU-hours."]}}